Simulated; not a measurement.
{"formula": "Sr2TiNbO6", "space_group": "P4/mmm", "property": "optical response and colour of a metal", "method": {"name": "r²SCAN+U (U = 1.4 eV on Ti)", "program": "dft", "known_error": "In our tests on 21 metals, its reflectance near 633 nm missed the measured one by 4 percentage points in the median, but by 19 to 28 in copper, TiN and AuAl₂, and in an earlier test by 38 in VN."}, "notes": ["The spectrum is that of independent particles, without local fields or spin–orbit coupling. The free electrons' damping isn't calculated, but taken as 0.1 eV. The transitions between bands are smeared by 0.1 eV, and their lifetimes, which would smooth peaks and dips, are left out.", "A reflectance is a flat surface's at normal incidence, and the colour is that of its mirror reflection in daylight. They and ε are means over polarisations. The film is free-standing and has that mean ε, and the sunlight is AM1.5G. The sphere is far smaller than the wavelength, and a value for a range is a mean over photon energy. The dip is the lowest clear local minimum from 390 to 750 nm, and its place is only rough.", "These are the figures of the magnetic order that is given, and can change much with that order. The plasma energy and colour can be far off if the moments are false.", "The lowest plasmon is taken as the first energy at which ε₁ rises through zero with an ε₂ under 2, or under 5 if that zero is sharp. The strongest peak of energy loss can lie far higher.", "The remaining notes are on the crystal's structure and ground state.", "r²SCAN+U can choose the wrong magnetic order, or give one to a crystal that really has none."], "caution": "The crystal's structure or ground state is in some doubt; see the notes after the results.", "structure": {"cell": {"a": 3.98, "c": 7.952}, "sites": [["Sr", "2g", 0, 0, 0.2347], ["Ti", "1c", 0.5, 0.5, 0], ["Nb", "1d", 0.5, 0.5, 0.5], ["O", "2e", 0, 0.5, 0.5], ["O", "2f", 0, 0.5, 0], ["O", "2h", 0.5, 0.5, 0.2481]], "relaxed_in": "r²SCAN+U (U = 1.4 eV on Ti)", "starting_structure": "a calculated one from the Alexandria database"}, "values": {"unscreened_plasma_energy_of_free_electrons_eV": 3.51, "polarisation_of_plasmon_and_onset": "none, as they are those of the mean ε", "lowest_plasmon_eV": 1.66, "interband_onset_eV": null, "width_of_clear_window_above_plasmon_eV": 2.58, "reflectance_percent": {"450 nm": 9, "550 nm": 5, "633 nm": 1, "650 nm": 0}, "permittivity_at_633_nm": {"ε1": 1.4, "ε2": 0.18}, "dip_in_reflectance": {"wavelength_nm": 660, "reflectance_percent": 0}, "interband_ε2": {"0.5 eV": 0.75, "0.75 eV": 0.25, "1 eV": 0.09, "1.25 eV": 0.06, "1.5 eV": 0.08, "2 eV": 0.01, "3 eV": 0.11, "5 eV": 4.2}, "colour_CIELAB": {"L*": 25, "a*": -6, "b*": -20, "C*": 21}, "sunlight_absorbed_by_an_opaque_piece_percent": 59, "daylight_through_a_10_nm_film_percent": 98, "width_of_hyperbolic_range_eV": 0.0, "absorption_of_a_small_sphere_in_water_um2_per_um3": {"400 to 700 nm": 1.0, "700 to 1350 nm": 35}, "mean_interband_ε2_from_800_to_2500_nm": 0.18}, "ground_state": {"method": "r²SCAN+U", "program": "dft", "energy_above_hull_meV_per_atom": 5, "magnetic_order": "ferromagnetic", "kind_of_order_is_decided_in_this_method": false}, "notes_on_the_results": {"notes": ["With the transitions between bands, the lowest plasmon lies at 1.66 eV, where the mean ε₁ rises through zero and ε₂, with the free electrons' part, is 0.35. By axis, the lowest plasmons are: 1.67 eV across c and 1.66 eV along c.", "Up to 8 eV, the mean ε₂ of the transitions between bands has local peaks of 0.30 at 3.3 eV and 6.5 at 5.7 eV. It is already over 1 at 0.3 eV, the lowest energy that is looked at, so no onset is given. But it falls under 1 higher up. Counting only energies below 5 eV, it stays there longest from 0.47 eV, and that stretch ends at 4.25 eV. It stays under 1 from the plasmon up to 4.25 eV, which is a clear window of 2.58 eV.", "Between 0.5 and 5 eV, a small sphere of it in water absorbs with its most prominent peak at 1.26 eV, where its cross-section for each volume is 199 μm² per μm³ and ε is −3.6 + 0.67i. The sphere's plasmon needs ε₁ near −3.5 and a small ε₂.", "The remaining notes are on the crystal's structure and ground state.", "The crystal lies 5 meV per atom above another structure of this formula, one from Alexandria in space group C2/m.", "The magnetic order is undecided, since the lowest states are too close to rank with confidence.", "The crystal comes out as a metal with its U, which suits insulators: a U favours moments, and an order of charges or orbitals that would open a gap can be missed."]}, "run_times": {"this_property": ["r²SCAN+U single point with independent-particle optics (10 atoms, 810 k-points, 405-point k-mesh for the optics, 105 bands, k·p interpolation between the k-points, spin-polarised): 24 s on 16 vCPUs (AMD EPYC)."]}}